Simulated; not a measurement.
{"formula": "IrAsP", "space_group": "P2_1/c", "property": "relaxed structure and formation energy", "method": {"name": "r²SCAN", "program": "dft", "known_error": "On compounds other than oxides and halides in our tests, it missed measured formation enthalpies by 0.06 eV per atom and volumes by 1.6% on average. Its competing phases and elements may have used any of our builds. Put on one zero, their energies agreed within 0.13 meV per atom in nine of ten, but about one magnetic run in fifty ended in another state."}, "notes": ["A learned potential took the relaxation's first steps, and DFT finished it. No distortion of lower symmetry was looked for, except any that an order of spins or orbitals brings, so the crystal may be unstable against one.", "The values with spin–orbit coupling rest on a further run, with no atom moved. All the others leave it out.", "The hull is built from a list of measured and predicted phases of these elements, in the same method. Most of those were relaxed by a learned potential and then loosely by DFT, which in a few left the potential's cell as it was.", "In our tests the cohesive energies of 22 transition metals missed by 0.4 eV per atom on average, and a compound carries its elements' errors in proportion.", "The formation energy is relative to fcc Ir, black As (not its usual form) and black P (measured enthalpies usually start from red P or else from white P, which lies higher).", "Our list of phases has no other structure of this formula, so none was compared."], "structure": {"cell": {"a": 5.946, "b": 5.946, "c": 6.011, "beta": 111.64}, "sites": [["Ir", "4e", 0.2178, 0.0091, 0.2059], ["As", "4e", 0.3425, 0.6208, 0.1338], ["P", "4e", 0.1586, 0.1286, 0.8184]], "relaxed_in": "r²SCAN", "before_relaxation": {"source": "a calculated one, made by putting other elements into a structure from the Materials Project or the Crystallography Open Database and relaxing it with the learned potential PET-OMat", "space_group": "P2_1/c", "cell": {"a": 5.996, "b": 5.98, "c": 6.043, "beta": 111.72}, "sites": [["Ir", "4e", 0.2176, 0.0099, 0.2056], ["As", "4e", 0.3429, 0.622, 0.1335], ["P", "4e", 0.1576, 0.1288, 0.8174]]}}, "values": {"formation_energy_eV_per_atom": -0.718, "energy_above_hull_meV_per_atom": 0, "cohesive_energy_eV_per_atom": 5.18, "band_gap_eV": 0.93, "gap_is_direct": false, "least_direct_gap_eV": 1.36, "density_g_per_cm3": 10.02, "volume_Å3_per_atom": 16.46, "magnetic_order": "none", "formation_energy_with_spin_orbit_eV_per_atom": -0.708, "band_gap_with_spin_orbit_eV": 0.91, "least_direct_gap_with_spin_orbit_eV": 1.33, "dimensions_of_bonding": 3, "is_polar": false, "nearest_neighbours_Å": {"Ir–P": 2.32, "As–P": 2.35}, "neighbours": {"Ir": "3 P (1 at 2.32, 1 at 2.33 and 1 at 2.34 Å), 3 As (1 at 2.51 and 2 at 2.52 Å) and 1 Ir at 2.85 Å [IrP₃As₃ octahedron, angles 79 to 105°]", "As": "1 P at 2.35 Å and 3 Ir (1 at 2.51 and 2 at 2.52 Å)", "P": "3 Ir (1 at 2.32, 1 at 2.33 and 1 at 2.34 Å) and 1 As at 2.35 Å"}, "lowest_mixture_of_other_formulas": [{"formula": "IrAs2", "space_group": "P2_1/c", "share_of_atoms": 0.5, "formation_energy_eV_per_atom": -0.555, "structure_is_from": "the Materials Project"}, {"formula": "IrP2", "space_group": "P2_1/c", "share_of_atoms": 0.5, "formation_energy_eV_per_atom": -0.829, "structure_is_from": "the Materials Project"}], "energy_above_that_mixture_meV_per_atom": -26}, "notes_on_the_results": {"notes": ["Through its 3 P, Ir shares an edge with 1 Ir, and corners with 4 Ir (Ir–P–Ir 123 to 126°). That count leaves out As.", "The relaxed crystal is itself among the listed phases, one from Alexandria.", "No moments survive from a start with parallel spins.", "The band gap is indirect, from a point near k = (0.43, 0.49, −0.55) to Γ. The least direct gap lies at a point near k = (0.43, 0.48, −0.55). Here k is in the reciprocal axes of the conventional cell.", "At its size, the gap in r²SCAN is typically 20 to 40% too narrow, by our tests, and can be under half the real one."]}, "run_times": {"relaxation_and_ground_state": ["The learned potential PET-MAD, first guess at the structure, which DFT may not use (12 atoms): 16 s on 4 vCPUs (AMD EPYC).", "r²SCAN single point, 3 runs (12 atoms): from 15 s (72 k-points) to 25 s (192 k-points) on 4 vCPUs (AMD EPYC), summing to 64 s.", "r²SCAN relaxation (12 atoms, 48 k-points, 8 steps): 29 s on 4 vCPUs (AMD EPYC).", "r²SCAN single point with band energies (12 atoms, 120 k-points, bands at 199 k-points): 23 s on 16 vCPUs (AMD EPYC).", "r²SCAN single point with band energies, 5 runs (12 atoms, 120 k-points): from 18 s (bands at 15 k-points) to 26 s (bands at 25 k-points) on 4 vCPUs (AMD EPYC), summing to 1.9 min.", "r²SCAN+SOC single point with band energies (12 atoms, 72 k-points, bands at 15 k-points): 14 s on 16 vCPUs (AMD EPYC).", "Together these used 25 vCPU-minutes."]}}